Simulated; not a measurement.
{"formula": "MgAl2O4", "space_group": "Fd-3m", "property": "a dopant's or impurity's charge states, levels and formation energy", "of": {"defect": "interstitial Cr"}, "series": ["Guests between the atoms in MgAl2O4 (Fd-3m)", "Cr between the atoms in different crystals"], "results": {"r²SCAN": {"method": {"name": "r²SCAN supercell at one k-point, searched from several starting structures in PBEsol, with more supplied afterwards, corrected for its size, and set against HSE06's band edges, with the energies of the states that are stable or nearly so from a larger supercell of 182 atoms", "program": "VASP 6.6.1 for the supercells and the alignment of the band edges, and our DFT code for the host's permittivities, gap in HSE06 and competing phases, with our own scripts for the search, the relaxations and the size correction", "known_error": "As it's run here, against 10 measured levels of interstitials (all in Si or Ge), this method was 0.08 eV off on average, or 7% of the gap (18% at worst), where guessing mid-gap is 27% off. Any that it didn't find in the gap (2) count as at its edge. That passed our mark. The tests of the method as it's run here weren't blind: the calculation, and our rules for which values count, were refined after results on those cases had been seen, though nothing was fitted to them. Formation energies were checked only for 8 interstitial 3d metals in Si, and were 0.43 eV (16%) from measured ones on average, and mostly too low.", "formation_energies": "They are VASP's, all lowered by 0.12 eV, which is our DFT code's difference from it on single points at a charge of +3, each with its own elements. That is because VASP's PAW files here are lighter."}, "values": {"host_band_gap_in_HSE06_eV": 7.18, "stable_charges": [4, 3, 2, 1, 0, -1], "transition_levels": [{"charges": "+4/+3", "above_valence_band_eV": 0.48, "below_conduction_band_eV": 6.7}, {"charges": "+3/+2", "above_valence_band_eV": 4.09, "below_conduction_band_eV": 3.1}, {"charges": "+2/+1", "above_valence_band_eV": 5.12, "below_conduction_band_eV": 2.07}, {"charges": "+1/0", "above_valence_band_eV": 6.46, "below_conduction_band_eV": 0.72}, {"charges": "0/-1", "above_valence_band_eV": 7.09, "below_conduction_band_eV": 0.1}], "formation_energy_with_fermi_level_at_valence_band_top_eV": {"+5": -6.97, "+4": -7.43, "+3": -6.95, "+2": -2.87, "+1": 2.25, "0": 8.71, "-1": 15.8, "-2": 23.52}, "formation_energy_with_fermi_level_in_mid_gap_eV": 3.82, "growth_for_these_energies": {"favours_the_defect": "most", "chemical_potentials_from_elements_at_0_K_eV": {"Cr": 0.0}, "in_equilibrium_with": ["elemental Cr"]}, "unpaired_electrons": {"+4": 2, "+3": 3, "+2": 4, "+1": 5, "0": 4, "-1": 3}, "capture_of_a_carrier": {"charge_before": 2, "captures": "hole", "zero_phonon_line_eV": 4.09, "relaxation_energy_eV": 2.11, "mean_phonon_energy_meV": 71, "huang_rhys_factor": null, "classical_barrier_to_nonradiative_capture_eV": 0.46, "emission_peak_if_radiative_eV": 1.97, "emission_width_at_300_K_eV": 0.97}}, "bader_charges": {"method": "Bader's partition of r²SCAN's density in our DFT code, on VASP's structures and spins, in units of e. They are usually much smaller than formal charges.", "by_the_cell's_charge": {"+4": {"guest": 2.04, "nearest_neighbours": [{"element": "O", "count": 6, "mean_charge": -1.52, "in_the_perfect_crystal": -1.73}]}, "+3": {"guest": 1.82, "nearest_neighbours": [{"element": "O", "count": 6, "mean_charge": -1.61, "in_the_perfect_crystal": -1.73}]}, "+2": {"guest": 1.38, "nearest_neighbours": [{"element": "O", "count": 6, "mean_charge": -1.68, "in_the_perfect_crystal": -1.73}]}, "0": {"guest": 0.13, "nearest_neighbours": [{"element": "Mg", "count": 1, "mean_charge": 1.73, "in_the_perfect_crystal": 1.75}, {"element": "Al", "count": 1, "mean_charge": 2.34, "in_the_perfect_crystal": 2.59}, {"element": "O", "count": 4, "mean_charge": -1.67, "in_the_perfect_crystal": -1.73}]}, "−1": {"guest": -0.48, "nearest_neighbours": [{"element": "Al", "count": 1, "mean_charge": 2.34, "in_the_perfect_crystal": 2.59}, {"element": "O", "count": 3, "mean_charge": -1.67, "in_the_perfect_crystal": -1.73}]}}}, "second_code": {"method": "Our DFT code repeated the stable states in r²SCAN as single points on VASP's structures and spins, with its own PAW files and its own energies of the elements. It then searched each for a lower electronic state, with the spin free and the atoms held. The structures, the band edges, any change in a larger supercell and any hydrogen-like estimate are taken from the first calculation, so those aren't checked.", "levels_above_valence_band": {"(+4/+3)": {"VASP_eV": 0.48, "dft_eV": 0.52, "difference_as_percent_of_the_gap": 0.6}, "(+3/+2)": {"VASP_eV": 4.09, "dft_eV": 4.14, "difference_as_percent_of_the_gap": 0.8}, "(+2/+1)": {"VASP_eV": 5.12, "dft_eV": 5.15, "difference_as_percent_of_the_gap": 0.5}, "(+1/0)": {"VASP_eV": 6.46, "dft_eV": 6.43, "difference_as_percent_of_the_gap": -0.4}, "(0/−1)": {"VASP_eV": 7.09, "dft_eV": 7.06, "difference_as_percent_of_the_gap": -0.3}}, "formation_energy_from_the_elements_in_mid_gap": {"VASP_eV": 3.94, "dft_eV": 3.82, "difference_as_percent": -3.0}, "search_by_charge": {"+4": "It found no state more than 0.05 eV lower.", "+3": "It found no state more than 0.05 eV lower.", "+2": "It found no state more than 0.05 eV lower.", "+1": "It found no state more than 0.05 eV lower.", "0": "It found no state more than 0.05 eV lower.", "−1": "It found no state more than 0.05 eV lower."}}}, "HSE06": {"method": {"name": "HSE06 supercell at one k-point, with the atoms relaxed from where r²SCAN left them after a search in PBEsol, and also from where the other hybrid did, and from the structures that were supplied afterwards, and corrected for its size, with r²SCAN's changes of energy in a larger supercell of 182 atoms", "program": "Our DFT code, after the semilocal runs in VASP 6.6.1, with our own scripts for the search, the relaxations and the size correction", "known_error": "As it's run here, against 9 measured levels of interstitials (all in Si or Ge), this method was 0.13 eV off on average, or 12% of the gap (28% at worst), where guessing mid-gap is 26% off. Any that it didn't find in the gap (2) count as at its edge. That missed our pass mark, since it lacked over a fifth of the levels. It gave no value for 1 more. The tests of the method as it's run here weren't blind: the calculation, and our rules for which values count, were refined after results on those cases had been seen, though nothing was fitted to them."}, "values": {"host_band_gap_eV": 7.18, "stable_charges": [4, 3, 2, 1, 0, -1], "transition_levels": [{"charges": "+4/+3", "above_valence_band_eV": 0.07, "below_conduction_band_eV": 7.12}, {"charges": "+3/+2", "above_valence_band_eV": 3.71, "below_conduction_band_eV": 3.47}, {"charges": "+2/+1", "above_valence_band_eV": 5.11, "below_conduction_band_eV": 2.07}, {"charges": "+1/0", "above_valence_band_eV": 6.56, "below_conduction_band_eV": 0.62}, {"charges": "0/-1", "above_valence_band_eV": 7.07, "below_conduction_band_eV": 0.11}], "capture_of_a_carrier": {"charge_before": 2, "captures": "hole", "zero_phonon_line_eV": 3.71, "relaxation_energy_eV": 2.17, "mean_phonon_energy_meV": 72, "huang_rhys_factor": null, "classical_barrier_to_nonradiative_capture_eV": 0.27, "emission_peak_if_radiative_eV": 1.54, "emission_width_at_300_K_eV": 0.99}}}, "DD-RSH-CAM": {"method": {"name": "DD-RSH-CAM supercell at one k-point, with the atoms relaxed from where r²SCAN left them after a search in PBEsol, and also from where the other hybrid did, and from the structures that were supplied afterwards, and corrected for its size, with r²SCAN's changes of energy in a larger supercell of 182 atoms", "program": "Our DFT code, after the semilocal runs in VASP 6.6.1, with our own scripts for the search, the relaxations and the size correction", "known_error": "As it's run here, against 9 measured levels of interstitials (all in Si or Ge), this method was 0.23 eV off on average, or 20% of the gap (54% at worst), and mostly too high, where guessing mid-gap is 26% off. Any that it didn't find in the gap (2) count as at its edge. That missed our pass mark, since it lacked over a fifth of the levels. It gave no value for 1 more. The tests of the method as it's run here weren't blind: the calculation, and our rules for which values count, were refined after results on those cases had been seen, though nothing was fitted to them."}, "values": {"host_band_gap_eV": 9.23, "stable_charges": [4, 3, 2, 1, 0, -1, -3], "transition_levels": [{"charges": "+4/+3", "above_valence_band_eV": 0.54, "below_conduction_band_eV": 8.7}, {"charges": "+3/+2", "above_valence_band_eV": 4.89, "below_conduction_band_eV": 4.35}, {"charges": "+2/+1", "above_valence_band_eV": 6.81, "below_conduction_band_eV": 2.42}, {"charges": "+1/0", "above_valence_band_eV": 8.38, "below_conduction_band_eV": 0.85}, {"charges": "0/-1", "above_valence_band_eV": 8.62, "below_conduction_band_eV": 0.62}, {"charges": "-1/-3", "above_valence_band_eV": 9.13, "below_conduction_band_eV": 0.1}], "capture_of_a_carrier": {"charge_before": 2, "captures": "hole", "zero_phonon_line_eV": 4.89, "relaxation_energy_eV": 2.32, "mean_phonon_energy_meV": 76, "huang_rhys_factor": null, "classical_barrier_to_nonradiative_capture_eV": 0.71, "emission_peak_if_radiative_eV": 2.56, "emission_width_at_300_K_eV": 1.04}}}}, "formation_energy_from_the_elements_in_mid_gap": {"about": "The guest comes from its element at 0 K, and any atom that it replaces returns to its own, so no compound limits their chemical potentials. The Fermi level is in the middle of HSE06's gap, and each method has its own lowest charge there. The elements have r²SCAN's structures and magnetic orders in each method, but for weak moments and moves worth under 0.05 eV, and any change that r²SCAN found in a larger supercell is added in each, unless the notes on HSE06 say otherwise. Unless it's noted otherwise, the r²SCAN and rev-vdW-DF2 values are VASP's, shifted by our DFT code's difference from it on single points in r²SCAN. The HSE06 value comes from the same code and supercells as its levels, with no dispersion forces. The rev-vdW-DF2 value comes from single points in VASP on r²SCAN's structures and spins, at each charge within 0.5 eV of the lowest in r²SCAN. HSE06's and rev-vdW-DF2's formation energies haven't been checked against measurements. HSE06's value rests on elemental Cr, and a hybrid is poorly suited to a magnetic metal.", "r²SCAN": {"program": "VASP, shifted towards our DFT code", "charge": 3, "energy_eV": 3.82}, "HSE06": {"program": "our DFT code", "charge": 3, "energy_eV": 3.81, "by_charge_with_fermi_level_at_valence_band_top_eV": {"+4": -7.02, "+3": -6.96, "+2": -3.25, "+1": 1.86, "0": 8.42, "−1": 15.49}}, "rev-vdW-DF2": {"program": "VASP, shifted towards our DFT code", "charge": 3, "energy_eV": 4.56}, "agreement": {"on_the_sign": "they agree", "spread_eV": 0.75, "spread_as_percent_of_the_mean_size": 18}}, "explaining_quantities": {"about": "These are for the first supercell, and the charges that came out stable, except those whose energy is only an estimate. Each functional relaxes from the last one's structure, and stops once it's predicted to gain under 8 meV more (16 in r²SCAN, after its first step), so distances may be a few hundredths of an Å off its own minimum, or still the last one's. One k-point can split bonds that should be equal, by as much as 6% for a soft centre in a narrow gap, and so a splitting of that size doesn't show a real distortion. A guest's move off its site may be false too. Orbitals are Kohn–Sham ones at the supercell's one k-point, which misses the band edges, and count from that functional's own valence-band top with no correction for the cell's charge, so they aren't transition levels. The nearest atoms needn't all be bonded.", "host_band_edges_on_r²SCAN's_structure_with_the_mean_potentials_aligned": {"r²SCAN": {"valence_band_top_eV": 0.0, "conduction_band_bottom_eV": 6.2}, "HSE06": {"valence_band_top_eV": -0.86, "conduction_band_bottom_eV": 6.32}}, "host_static_permittivity_in_r²SCAN_principal_values": [8.0, 8.0, 8.0], "r²SCAN": {"moments_and_shares": "within VASP's atomic spheres", "by_charge": {"+4": {"nearest_atoms_Å": {"O": [1.83, 1.82, 1.97, 1.98, 2.02, 2.05]}, "largest_move_of_a_host_atom_Å": 1.28, "the_cell's_moment_μB": 2, "moment_on_the_guest_μB": 1.88, "highest_filled_orbital": {"eV": 0.39, "percent_on_the_guest": 57}, "lowest_empty_orbital": {"eV": 1.26, "percent_on_the_guest": 73}}, "+3": {"nearest_atoms_Å": {"O": [1.94, 1.95, 2.0, 2.0, 2.07, 2.09]}, "largest_move_of_a_host_atom_Å": 1.27, "the_cell's_moment_μB": 3, "moment_on_the_guest_μB": 2.61, "highest_filled_orbital": {"eV": 1.07, "percent_on_the_guest": 72}, "lowest_empty_orbital": {"eV": 4.59, "percent_on_the_guest": 78}}, "+2": {"nearest_atoms_Å": {"O": [1.93, 2.0, 2.1, 2.12, 2.24, 2.33], "Mg": [2.36]}, "largest_move_of_a_host_atom_Å": 1.41, "the_cell's_moment_μB": 4, "moment_on_the_guest_μB": 3.33, "highest_filled_orbital": {"eV": 3.87, "percent_on_the_guest": 82}, "lowest_empty_orbital": {"eV": 5.11, "percent_on_the_guest": 82}}, "0": {"nearest_atoms_Å": {"O": [1.94, 1.98, 2.18, 2.24], "Al": [2.22], "Mg": [2.35]}, "largest_move_of_a_host_atom_Å": 0.65, "the_cell's_moment_μB": 4, "moment_on_the_guest_μB": 3.1, "highest_filled_orbital": {"eV": 4.24, "percent_on_the_guest": 44}, "lowest_empty_orbital": {"eV": 6.65, "percent_on_the_guest": 57}}, "-1": {"nearest_atoms_Å": {"O": [1.93, 1.97, 2.23, 2.38], "Al": [2.16], "Mg": [2.38]}, "largest_move_of_a_host_atom_Å": 0.73, "the_cell's_moment_μB": 3, "moment_on_the_guest_μB": 2.49, "highest_filled_orbital": {"eV": 5.25, "percent_on_the_guest": 69}, "lowest_empty_orbital": {"eV": 6.91, "percent_on_the_guest": 38}}}}, "HSE06": {"moments_and_shares": "Hirshfeld's and Voronoi's, in our DFT code", "by_charge": {"+4": {"nearest_atoms_Å": {"O": [1.8, 1.8, 1.95, 1.96, 2.01, 2.04]}, "largest_move_of_a_host_atom_Å": 1.27, "the_cell's_moment_μB": 2, "moment_on_the_guest_μB": 1.88, "highest_filled_orbital": {"eV": 0.07, "percent_on_the_guest": 9}, "lowest_empty_orbital": {"eV": 2.76, "percent_on_the_guest": 70}}, "+3": {"nearest_atoms_Å": {"O": [1.94, 1.95, 1.99, 1.99, 2.06, 2.08]}, "largest_move_of_a_host_atom_Å": 1.27, "the_cell's_moment_μB": 3, "moment_on_the_guest_μB": 2.71, "highest_filled_orbital": {"eV": 0.53, "percent_on_the_guest": 47}, "lowest_empty_orbital": {"eV": 6.12, "percent_on_the_guest": 70}}, "+2": {"nearest_atoms_Å": {"O": [1.92, 2.0, 2.09, 2.12, 2.25, 2.32], "Mg": [2.38]}, "largest_move_of_a_host_atom_Å": 1.42, "the_cell's_moment_μB": 4, "moment_on_the_guest_μB": 3.47, "highest_filled_orbital": {"eV": 3.3, "percent_on_the_guest": 72}, "lowest_empty_orbital": {"eV": 7.03, "percent_on_the_guest": 73}}, "0": {"nearest_atoms_Å": {"O": [1.93, 1.97, 2.17, 2.25], "Al": [2.23], "Mg": [2.38]}, "largest_move_of_a_host_atom_Å": 0.67, "the_cell's_moment_μB": 4, "moment_on_the_guest_μB": 3.44, "highest_filled_orbital": {"eV": 4.63, "percent_on_the_guest": 34}, "lowest_empty_orbital": {"eV": 7.81, "percent_on_the_guest": 8}}, "-1": {"nearest_atoms_Å": {"O": [1.91, 1.96, 2.21], "Al": [2.21]}, "largest_move_of_a_host_atom_Å": 1.16, "the_cell's_moment_μB": 3, "moment_on_the_guest_μB": 2.88, "highest_filled_orbital": {"eV": 5.39, "percent_on_the_guest": 43}, "lowest_empty_orbital": {"eV": 7.91, "percent_on_the_guest": 13}}}}, "DD-RSH-CAM": {"moments_and_shares": "Hirshfeld's and Voronoi's, in our DFT code", "by_charge": {"+4": {"nearest_atoms_Å": {"O": [1.79, 1.8, 1.94, 1.95, 2.0, 2.01]}, "largest_move_of_a_host_atom_Å": 1.26, "the_cell's_moment_μB": 2, "moment_on_the_guest_μB": 1.93, "highest_filled_orbital": {"eV": 0.03, "percent_on_the_guest": 1}, "lowest_empty_orbital": {"eV": 5.41, "percent_on_the_guest": 74}}, "+3": {"nearest_atoms_Å": {"O": [1.95, 1.96, 1.99, 1.99, 2.06, 2.07]}, "largest_move_of_a_host_atom_Å": 1.27, "the_cell's_moment_μB": 3, "moment_on_the_guest_μB": 2.77, "highest_filled_orbital": {"eV": 0.08, "percent_on_the_guest": 3}, "lowest_empty_orbital": {"eV": 9.24, "percent_on_the_guest": 71}}, "+2": {"nearest_atoms_Å": {"O": [1.94, 2.01, 2.09, 2.12, 2.25, 2.3], "Mg": [2.37]}, "largest_move_of_a_host_atom_Å": 1.42, "the_cell's_moment_μB": 4, "moment_on_the_guest_μB": 3.55, "highest_filled_orbital": {"eV": 2.51, "percent_on_the_guest": 64}, "lowest_empty_orbital": {"eV": 9.95, "percent_on_the_guest": 2}}, "0": {"nearest_atoms_Å": {"O": [1.93, 1.97, 2.18, 2.31], "Al": [2.27], "Mg": [2.38]}, "largest_move_of_a_host_atom_Å": 0.7, "the_cell's_moment_μB": 4, "moment_on_the_guest_μB": 3.63, "highest_filled_orbital": {"eV": 5.43, "percent_on_the_guest": 28}, "lowest_empty_orbital": {"eV": 9.95, "percent_on_the_guest": 6}}, "-1": {"nearest_atoms_Å": {"O": [1.9, 1.95, 2.19], "Al": [2.27]}, "largest_move_of_a_host_atom_Å": 1.2, "the_cell's_moment_μB": 3, "moment_on_the_guest_μB": 3.29, "highest_filled_orbital": {"eV": 6.44, "percent_on_the_guest": 24}, "lowest_empty_orbital": {"eV": 10.04, "percent_on_the_guest": 9}}}}}, "structure": {"host": {"relaxed_in": "r²SCAN", "relaxed_by": "our DFT code", "origin_choice": 2, "cell": {"a": 8.085}, "sites": [["Mg", "8a", 0.125, 0.125, 0.125], ["Al", "16d", 0.5, 0.5, 0.5], ["O", "32e", 0.2636, 0.2636, 0.2636]], "starting_structure": "a measured one from the Crystallography Open Database"}, "defect_in_r²SCAN": {"supercell_vectors_Å": [[-8.085, -4.042, 4.042], [-4.042, 4.042, 8.085], [-4.042, 8.085, -4.042]], "the_16_nearest_atoms_from_the_guest_by_charge_Å": {"+4": [["O", -0.02, 0.12, 1.82], ["O", 1.82, -0.11, -0.02], ["O", -0.03, -1.96, -0.19], ["O", -0.18, 1.97, -0.04], ["O", -2.01, 0.09, -0.21], ["O", -0.18, -0.1, -2.04], ["Mg", -1.92, -1.81, 0.32], ["Mg", 0.35, 1.79, -1.94], ["Al", 1.98, 0.0, 2.0], ["Al", 1.94, -2.04, -0.12], ["Al", -0.13, 2.05, 1.95], ["Al", -2.15, 2.07, -0.11], ["Al", -0.07, -2.05, -2.18], ["Al", -2.14, 0.0, -2.19], ["O", 2.04, -1.89, 1.79], ["O", 1.77, 1.91, 2.05]], "+3": [["O", -0.12, 1.94, -0.07], ["O", 0.13, 0.04, -1.95], ["O", 1.99, -0.18, 0.01], ["O", -1.99, 0.0, 0.17], ["O", 0.1, -2.06, 0.2], ["O", -0.1, -0.17, 2.08], ["Mg", -1.78, -1.9, -0.32], ["Mg", 1.79, 0.35, 1.9], ["Al", 0.01, 1.97, -2.0], ["Al", 2.03, -0.1, -1.98], ["Al", -2.05, 1.98, 0.05], ["Al", 2.05, -2.14, 0.07], ["Al", -2.06, -0.05, 2.14], ["Al", 0.01, -2.13, 2.15], ["O", -1.91, 2.07, -1.84], ["O", 1.95, 1.81, -2.1]], "+2": [["O", -0.34, 0.27, -1.88], ["O", -0.22, -1.96, 0.33], ["O", -0.04, 2.09, 0.2], ["O", 2.08, 0.21, 0.4], ["O", -0.02, 0.01, 2.24], ["O", -2.32, 0.06, 0.19], ["Mg", -1.37, 1.25, 1.46], ["Mg", 1.77, -1.73, -0.08], ["Al", -0.15, 2.16, -1.77], ["Al", -2.26, 0.17, -1.78], ["Al", 1.93, 2.17, 0.29], ["Al", -2.26, -1.9, 0.26], ["Al", -0.17, -1.92, 2.3], ["Al", 1.95, 0.15, 2.31], ["O", 1.77, 2.25, -1.59], ["O", -2.33, -1.74, -1.62]], "+1": [["O", -0.44, -0.49, 1.79], ["O", -0.31, 1.93, -0.77], ["O", 1.94, -0.35, -0.74], ["Mg", 1.64, 1.62, -0.27], ["O", -2.34, -0.15, -0.52], ["O", -0.17, -2.4, -0.46], ["Mg", -1.3, -1.34, -1.7], ["Al", -2.27, -0.26, 1.51], ["O", -0.11, -0.16, -2.74], ["Al", -0.28, -2.34, 1.54], ["Al", -2.26, 1.77, -0.6], ["Al", 1.77, -2.31, -0.57], ["O", 1.9, 1.89, 1.59], ["O", -2.34, 1.66, 1.31], ["O", 1.63, -2.4, 1.34], ["Al", -0.26, 1.78, -2.66]], "0": [["O", 1.35, 0.71, -1.2], ["O", -1.41, 0.21, 1.38], ["O", 0.84, -1.63, 1.18], ["Al", -1.53, 0.94, -1.31], ["O", -1.37, -1.64, -0.68], ["Mg", 2.27, -0.61, 0.15], ["Al", -1.41, -1.66, 1.2], ["Mg", -0.12, 1.56, 2.08], ["Al", 0.95, 2.56, -0.97], ["O", 1.0, 2.7, 0.95], ["Mg", -0.14, -2.44, -1.94], ["O", -1.04, 2.69, -1.25], ["Al", 0.96, 0.56, -3.02], ["O", -1.02, 0.76, -3.03], ["O", -3.18, 0.45, -0.86], ["O", 1.02, 0.42, 3.16]], "-1": [["O", 1.44, -0.43, 1.21], ["O", -1.44, -0.09, -1.34], ["Al", -1.54, -0.87, 1.25], ["O", 0.78, 1.73, -1.16], ["O", -1.41, 1.79, 0.7], ["Mg", 2.26, 0.74, -0.16], ["Mg", -0.17, -1.45, -2.03], ["Al", -1.38, 1.77, -1.16], ["Al", 0.91, -2.26, 0.8], ["O", 1.08, -2.64, -1.13], ["Al", 0.9, -0.41, 2.97], ["Mg", -0.18, 2.58, 1.93], ["O", -1.12, -0.63, 3.02], ["O", 3.01, -0.6, -1.24], ["O", -3.2, -0.27, 0.83], ["O", -1.58, -2.61, 1.4]]}}}, "notes": {"on all the methods": ["Charges from +6 to −4 were calculated, in a supercell of 84 atoms whose images lie 9.9 Å apart. There, at one mean-value k-point, away from Γ, VASP relaxed 189 defect structures with PBEsol, and then, with r²SCAN, the best at each charge that the defect held. A relaxation stops, often at its first step in the second functional, once it is predicted to gain under 4 meV more in the first or 8 meV in the second (16 after its first step), and that gain is counted. One that runs out of steps may have up to 50 meV left. The size correction (after Kumagai and Oba) uses a static permittivity of 8.0. Of the structures in PBEsol, 84 began from random places, at charges of +5, +4, +3, +2, +1, 0 and −1. Where PBEsol left other forms near the best there, the lowest few were relaxed in r²SCAN too. Last, 15 in PBEsol began from the best structure of a nearby charge. That stage, with its finds carried to nearby charges, lowered the first supercell's own state by 0.75 eV at +6, 0.09 eV at +5, 0.11 eV at +4, 0.10 eV at +2 and 0.10 eV at 0. Since the first supercell's size can decide between close structures, two more of them, at a charge of +2, were relaxed in r²SCAN in a larger one too. No clearly lower state came of that. After all that, one more structure was supplied, since other runs of ours suggested a lower state or a further stable charge. At −1 there was one from an earlier pass of this study, which only a hybrid had reached. That one was relaxed in r²SCAN in the first supercell and, if it was sound there, in the larger one, which decides. At −1 it gave no clearly lower state that is counted in r²SCAN.", "But for what was supplied, only its likeliest places and some random ones were calculated, so a lower one may have been missed.", "A guest that takes a host atom's site, and leaves that atom between the others, can count as this defect too, but the search often misses such forms. The values aren't compared with those of the two as separate defects, which may cost less.", "Only the nearest neighbours are listed, so longer bonds may be left out.", "Every value leaves out spin–orbit coupling, which in r²SCAN hardly changes the host's gap.", "The host was relaxed with its symmetry kept. On a coarser k-mesh that both codes took, VASP's gap with the supercell's PAW files differs from our DFT code's in HSE06 by −0.018 eV (−0.3%), and in DD-RSH-CAM by −0.079 eV (−0.9%). The conduction-band bottom is set by our DFT code's gap, so depths below it from VASP's cells would change by as much against VASP's own.", "DD-RSH-CAM's share of exact exchange comes from the electronic permittivity in r²SCAN, and wasn't made self-consistent. Fitted to the screening in the random-phase approximation on r²SCAN's bands, its inverse range is 1.50 Å⁻¹.", "The search can still miss a lower structure. In 91 settled defects of a random sample, twelve further random starting structures at each charge that they held lowered the least energy at some Fermi level by over 0.1 eV in 11, in r²SCAN's first supercell. The median of those falls was 0.4 eV (17% of the gap), and the largest 1.9 eV. Counting unstable charges too, 27 of 424 states fell by over 0.1 eV. This record's values include no such further random structures.", "At a charge of +5, +4, +2 and 0, the search's last stage replaced its earlier state, for a gain of under 0.5 eV. That earlier state could still be the lower in a larger supercell or a hybrid.", "To scale any error here, 0.1 eV is 1.4% of this crystal's gap in HSE06. The tests and other runs of ours that the methods' notes cite mostly used earlier builds of the programs."], "on r²SCAN": ["Aligned by the mean electrostatic potential, HSE06's valence-band top lies 0.86 eV below r²SCAN's, and its conduction-band bottom 0.11 eV above r²SCAN's, whose gap is 6.20 eV with the supercell's settings. Unless it is said below, a deep level stays put while those edges move, so its depth changes by that edge's shift.", "With r²SCAN, VASP also relaxed the states that are stable or nearly so in a larger supercell, of 182 atoms whose images lie 12.8 Å apart, and corrected them likewise. That changed their energies by +0.32 eV at +4, +0.27 eV at +3, +0.16 eV at +2, −0.02 eV at +1, −0.07 eV at 0, −0.17 eV at −1 and +0.54 eV at −3. The results include those changes, while the structures and the relaxation that follows a capture are the first cell's. Any other charge takes the change of the nearest one that was repeated. Counting from the valence-band top, the first cell alone gave (+4/+3) at 0.54 eV; (+3/+2) at 4.20 eV; (+2/+1) at 5.29 eV; (+1/0) at 6.50 eV. A still larger cell might move (+3/+2), (+2/+1), (0/−1) and the formation energy by up to as much again, either way.", "At a charge of +4, with two unpaired electrons and 92% of the atoms' spin on one Cr, it has 6 O at 1.82 to 2.05 Å, and 2 Mg atoms have moved 1.3 Å away from it.", "At a charge of +2 the defect can capture a hole from the valence-band top, which frees 4.09 eV. The atoms then move, by 6.4 amu^½ Å in mass-weighted distance, and give 2.11 eV to phonons, so the emission peaks at 1.97 eV. Of that relaxation, 0.87 eV is the correction for the cell's size, mostly for the ions' polarisation beyond it. The motion and its forces are only those within the cell. By the forces that set off that motion, the phonons' mean energy is 71 meV. That makes the band 0.91 eV wide at half its height in the cold, and 0.97 eV at 300 K. The two states' parabolas cross 0.46 eV up, which is the classical barrier to capture without light. Any error in HSE06's gap passes into these energies. The two charges' structures weren't found in matching places and orientations, and copies that are alike in the crystal can differ in energy in this supercell at its one k-point. So the final state was relaxed again from its copy nearest the initial structure, and ended 0.06 eV lower. The forces lead towards that copy, so the relaxation and distance above are to it. Stiff modes rule the phonons' mean energy, and far softer ones the atoms' motion, so that Huang–Rhys factor can't be trusted. This isn't the light of a transition within Cr's own d or f shells, which wasn't calculated. The hole is taken from its band's edge, though by this method it first traps itself in this crystal, by 0.67 eV, which would lower the zero-phonon line by as much. In our tests of an earlier version of this method in GaN, emission peaks were 0.15 to 0.9 eV too low, or 4 to 26% of its gap.", "At a charge of +4, +2 and −2 at least one starting structure didn't settle, or moved atoms too far out for this cell, and is left out. Where Cr has a partly filled d or f shell, its levels are less sure, since r²SCAN misplaces such a shell.", "At a charge of −4 the atoms that have moved form a chain of bonds from the defect to its own image, and that structure has no energy from a larger supercell. In r²SCAN, 58 other states with such a chain rose in one by a median of 0.4 eV (6% of the gap) more than is usual for their crystal and charge, so the energy and levels at that charge aren't settled.", "These numbers aren't settled, and are only for information. With the Fermi level at the valence-band top, the formation energy came out at 40.56 eV at a charge of −4.", "With the Fermi level at the valence-band top, the formation energy is −5.93 eV at a charge of +6 and 31.54 eV at −3. By these runs those charges are never stable, and in a larger cell the defect may not keep them.", "At a charge of +5 and −2, where it isn't stable, the last carriers may be the band's own, which only so small a cell holds near the defect. The size correction reaches 6.1 eV in the first supercell, so the energy at a charge of +5, +4 and +3 is less sure. The level (+4/+3) lies inside r²SCAN's own valence band, and would leave the gap if it moved with that edge to HSE06's. The level (0/−1) lies inside r²SCAN's own conduction band, and would leave the gap if it moved with that edge to HSE06's. The level (0/−1) lies so near the conduction-band bottom that the charge −1 may not be stable. By this method, the last hole at a charge of +4 is bound hardly more deeply, if at all, than one that traps itself in the perfect crystal, which gains 0.67 eV with its self-interaction avoided. So it may belong or pass to the host, and that charge may not be stable. Its structure at a charge of −1 isn't described here, and may differ by bonds that are broken or made. HSE06 often makes so wide a gap too narrow, by a few tenths of an eV or, in the widest, by over 2 eV, so levels may lie further from one edge or both than is given, and one just inside the true gap may be missed. The edges' error also passes into the formation energies of charged states, and of those with a shallow or localised carrier.", "The chemical potentials rest on energies at 0 K in r²SCAN, by our DFT code, of the elements, the host and any competing phases, each relaxed within its symmetry and searched for lower magnetic states in small cells. Those phases were picked from lists of known and predicted crystals by earlier calculations and learned potentials' estimates, so one may have been missed. Unmeasured cells that seem to be only the host with a little of the guest weren't counted."], "on HSE06": ["Our DFT code then relaxed the perfect cell and 16 of the defect's structures in HSE06, on the same lattice. The perfect cell's atoms hardly moved. The valence-band top and the gap of 7.18 eV are HSE06's by our DFT code for the crystal's own cell, whose atoms were relaxed likewise, but on a k-mesh and with its symmetry kept. That hardly changed the gap.", "At each structure's end our DFT code searched for a lower electronic state, with the net spin free. The atoms were held in that search, so it can miss a state that is lower only once they have moved. For the states that count it found none more than 0.03 eV lower.", "At a charge of +5 the defect was also relaxed from the structure and spin that it has in DD-RSH-CAM, which gave no clearly lower state that it holds tightly. At a charge of −4 the defect was also relaxed from the structure and spin that it has in DD-RSH-CAM, which gave the state that counts, whose gain on relaxing is from there. At a charge of −1 the defect was also relaxed from the structure and spin that it has in DD-RSH-CAM, which gave the state that counts, whose gain on relaxing is from there. Last, this hybrid relaxed the defect straight from each supplied structure. At −1 that gave no clearly lower state that is counted.", "With r²SCAN, VASP also relaxed the states that are stable or nearly so in a larger supercell, of 182 atoms whose images lie 12.8 Å apart, and corrected them likewise. That changed their energies by +0.32 eV at +4, +0.27 eV at +3, +0.16 eV at +2, −0.02 eV at +1, −0.07 eV at 0, −0.17 eV at −1 and +0.54 eV at −3. HSE06 wasn't run in that cell, and its energies at those charges are given the same changes. A still larger cell might move a level by up to as much again, either way. Any other charge takes the change of the nearest one that was repeated. But the hybrid's state takes −0.05 eV at −1 instead, which is r²SCAN's change for another of its structures or spins.", "As the Fermi level rises through the gap, the defect's charge goes from +4 to +3, then +2, then +1, then 0, then −1. (+4/+3) lies 0.07 eV above the valence-band top and 7.12 eV below the conduction-band bottom. (+3/+2) lies 3.71 eV above the valence-band top and 3.47 eV below the conduction-band bottom. (+2/+1) lies 5.11 eV above the valence-band top and 2.07 eV below the conduction-band bottom. (+1/0) lies 6.56 eV above the valence-band top and 0.62 eV below the conduction-band bottom. (0/−1) lies 7.07 eV above the valence-band top and 0.11 eV below the conduction-band bottom.", "Counting from the valence-band top, the study from r²SCAN's energies, in the same gap, has (+4/+3) at 0.48 eV; (+3/+2) at 4.09 eV; (+2/+1) at 5.12 eV; (+1/0) at 6.46 eV; (0/−1) at 7.09 eV.", "At a charge of +4, with two unpaired electrons and 93% of the atoms' spin on one Cr, it has 6 O at 1.80 to 2.04 Å, and 2 Mg atoms have moved 1.3 Å away from it.", "The defect's own relaxation in HSE06 gained 0.14 eV at +6, 0.13 eV at +5, 0.03 eV at +4, 0.01 eV at +3, 0.01 eV at +2, 0.01 eV at +1, 0.02 eV at 0, 0.10 eV at −1, 0.04 eV at −2, 0.02 eV at −3 and 0.09 eV at −4.", "At a charge of +2 the defect can capture a hole from the valence-band top, which frees 3.71 eV. The atoms then move, by 6.4 amu^½ Å in mass-weighted distance, and give 2.17 eV to phonons, so the emission peaks at 1.54 eV. Of that relaxation, 0.86 eV is the correction for the cell's size, mostly for the ions' polarisation beyond it. The motion and its forces are only those within the cell. By the forces that set off that motion, the phonons' mean energy is 72 meV. That makes the band 0.93 eV wide at half its height in the cold, and 0.99 eV at 300 K. The two states' parabolas cross 0.27 eV up, which is the classical barrier to capture without light. Any error in HSE06's gap passes into these energies. The two charges' structures weren't found in matching places and orientations, and copies that are alike in the crystal can differ in energy in this supercell at its one k-point. So the final state was relaxed again from its copy nearest the initial structure, and ended 0.06 eV lower. The forces lead towards that copy, so the relaxation and distance above are to it. Stiff modes rule the phonons' mean energy, and far softer ones the atoms' motion, so that Huang–Rhys factor can't be trusted. This isn't the light of a transition within Cr's own d or f shells, which wasn't calculated. This hybrid's light, as it's calculated here, wasn't checked against measurement.", "At a charge of +4, +2 and −2 at least one starting structure didn't settle, or moved atoms too far out for this cell, and is left out. Where Cr has a partly filled d or f shell, its levels are less sure, since its starting structures and spins come mostly from semilocal functionals, and a hybrid too can misplace such a shell. That near the valence-band top, and at so high a charge, (+4/+3) may not lie in the gap at all, given the error of the correction for the cell's size.", "The level (0/−1) lies so near the conduction-band bottom that the charge −1 may not be stable. In the study in r²SCAN, the last hole at a charge of +4 is bound hardly more deeply, if at all, than one that traps itself in the perfect crystal, which gains 0.67 eV with its self-interaction avoided. So it may belong or pass to the host, and that charge may not be stable. HSE06 often makes so wide a gap too narrow, by a few tenths of an eV or, in the widest, by over 2 eV, so levels may lie further from one edge or both than is given, and one just inside the true gap may be missed."], "on DD-RSH-CAM": ["Our DFT code then relaxed the perfect cell and 14 of the defect's structures in DD-RSH-CAM, on the same lattice. The perfect cell's atoms moved by up to 0.01 Å, which gained 0.05 eV, and the defect's structures were given the same moves beforehand. The valence-band top and the gap of 9.24 eV are DD-RSH-CAM's by our DFT code for the crystal's own cell, whose atoms were relaxed likewise, but on a k-mesh and with its symmetry kept. That narrowed the gap by 0.02 eV. DD-RSH-CAM's share of exact exchange falls from 100% at short range to 34% at long range, which is the inverse of the crystal's electronic permittivity, and is half way between at 0.3 Å.", "At each structure's end our DFT code searched for a lower electronic state, with the net spin free. The atoms were held in that search, so it can miss a state that is lower only once they have moved. At a charge of −4 the state that counts is that search's, with four unpaired electrons, and lies 0.75 eV below the state with two unpaired electrons from which the search began, which is part of its gain on relaxing.", "At a charge of −1 the defect was also relaxed from the structure and spin that it has in HSE06, which gave no clearly lower state that it holds tightly. Last, this hybrid relaxed the defect straight from each supplied structure. At −1 that gave no clearly lower state that is counted.", "With r²SCAN, VASP also relaxed the states that are stable or nearly so in a larger supercell, of 182 atoms whose images lie 12.8 Å apart, and corrected them likewise. That changed their energies by +0.32 eV at +4, +0.27 eV at +3, +0.16 eV at +2, −0.02 eV at +1, −0.07 eV at 0, −0.17 eV at −1 and +0.54 eV at −3. DD-RSH-CAM wasn't run in that cell, and its energies at those charges are given the same changes. A still larger cell might move a level by up to as much again, either way. Any other charge takes the change of the nearest one that was repeated. But the hybrid's state takes −0.05 eV at −1 instead, which is r²SCAN's change for another of its structures or spins.", "As the Fermi level rises through the gap, the defect's charge goes from +4 to +3, then +2, then +1, then 0, then −1, then −3. (+4/+3) lies 0.54 eV above the valence-band top and 8.70 eV below the conduction-band bottom. (+3/+2) lies 4.89 eV above the valence-band top and 4.35 eV below the conduction-band bottom. (+2/+1) lies 6.81 eV above the valence-band top and 2.42 eV below the conduction-band bottom. (+1/0) lies 8.38 eV above the valence-band top and 0.85 eV below the conduction-band bottom. (0/−1) lies 8.62 eV above the valence-band top and 0.62 eV below the conduction-band bottom. (−1/−3) lies 9.13 eV above the valence-band top and 0.10 eV below the conduction-band bottom. It takes more than one electron at once (negative U), and there the charge −2 lies 0.51 eV higher.", "Counting from the valence-band top, the study from r²SCAN's energies, in HSE06's gap of 7.2 eV, has (+4/+3) at 0.48 eV; (+3/+2) at 4.09 eV; (+2/+1) at 5.12 eV; (+1/0) at 6.46 eV; (0/−1) at 7.09 eV. That puts (+4/+3) 6.70 eV, (+3/+2) 3.10 eV, (+2/+1) 2.07 eV, (+1/0) 0.72 eV and (0/−1) 0.09 eV below HSE06's conduction-band bottom.", "At a charge of +4, with two unpaired electrons and 93% of the atoms' spin on one Cr, it has 6 O at 1.79 to 2.01 Å, and 2 Mg atoms have moved 1.3 Å away from it. At a charge of +3, with three unpaired electrons and 92% of the atoms' spin on one Cr, it has 6 O at 1.95 to 2.07 Å, and 2 Mg atoms have moved 1.3 Å away from it.", "The defect's own relaxation in DD-RSH-CAM gained 0.54 eV at +6, 0.74 eV at +5, 0.13 eV at +4, 0.05 eV at +3, 0.03 eV at +2, 0.02 eV at +1, 0.09 eV at 0, 0.50 eV at −1, 0.25 eV at −2, 0.10 eV at −3 and 1.85 eV at −4.", "At a charge of +2 the defect can capture a hole from the valence-band top, which frees 4.89 eV. Of that relaxation, 0.89 eV is the correction for the cell's size, mostly for the ions' polarisation beyond it. The motion and its forces are only those within the cell. By the forces that set off that motion, the phonons' mean energy is 76 meV. That makes the band 0.99 eV wide at half its height in the cold, and 1.04 eV at 300 K. The two states' parabolas cross 0.71 eV up, which is the classical barrier to capture without light. Any error in DD-RSH-CAM's gap passes into these energies. Stiff modes rule the phonons' mean energy, and far softer ones the atoms' motion, so that Huang–Rhys factor can't be trusted. This isn't the light of a transition within Cr's own d or f shells, which wasn't calculated. This hybrid's light, as it's calculated here, wasn't checked against measurement.", "At a charge of +4, +2 and −2 at least one starting structure didn't settle, or moved atoms too far out for this cell, and is left out. Where Cr has a partly filled d or f shell, its levels are less sure, since its starting structures and spins come mostly from semilocal functionals, and a hybrid too can misplace such a shell. That near the conduction-band bottom, and at so high a charge, (−1/−3) may not lie in the gap at all, given the error of the correction for the cell's size.", "The charge 0 is stable by only 0.12 eV, which is within this method's error, so it may not be stable at all. In the study in r²SCAN, the last hole at a charge of +4 is bound hardly more deeply, if at all, than one that traps itself in the perfect crystal, which gains 0.67 eV with its self-interaction avoided. So it may belong or pass to the host, and that charge may not be stable. In our tests on oxides of Zn, Cd or main-group metals, DD-RSH-CAM's gap was usually wider than the measured one, in nine of them by 0.7 eV on average. So this gap may be too wide, and levels may lie nearer one edge or both than is given."]}, "run_times": ["HSE06 single point, with a search for lower states, in our DFT code, 2 runs (84 to 85 atoms): 163 to 567 s each on 8 vCPUs (AMD EPYC, Intel Xeon).", "HSE06 relaxation, with a search for lower states, in our DFT code, 18 runs (84 to 85 atoms): 75 to 4,574 s each on 8 vCPUs (AMD EPYC, Intel Xeon).", "HSE06 band edges of the host in our DFT code (14 atoms): 12 s on 16 vCPUs (AMD EPYC).", "HSE06 relaxation of the host's own cell in our DFT code (14 atoms): 20 s on 8 vCPUs (AMD EPYC).", "HSE06 band edges of the host in our DFT code (14 atoms): 80 s on 8 vCPUs (Intel Xeon).", "DD-RSH-CAM single point, with a search for lower states, in our DFT code, 2 runs (84 to 85 atoms): 335 to 844 s each on 8 vCPUs (AMD EPYC).", "DD-RSH-CAM relaxation, with a search for lower states, in our DFT code, 17 runs (84 to 85 atoms): 305 to 10,214 s each on 8 vCPUs (AMD EPYC, Intel Xeon).", "DD-RSH-CAM band edges of the host in our DFT code (14 atoms): 18 s on 16 vCPUs (AMD EPYC).", "DD-RSH-CAM relaxation of the host's own cell in our DFT code (14 atoms): 108 s on 8 vCPUs (Intel Xeon).", "DD-RSH-CAM band edges of the host in our DFT code (14 atoms): 52 s on 8 vCPUs (AMD EPYC).", "HSE06 single point of a reference in our DFT code (2 atoms): 29 s on 8 vCPUs (AMD EPYC).", "r²SCAN single point, with a search for lower states, in our DFT code, 7 runs (84 to 85 atoms): 34 to 133 s each on 8 vCPUs (AMD EPYC, Intel Xeon).", "r²SCAN single point of a reference in our DFT code (2 atoms): 8 s on 8 vCPUs (AMD EPYC)."]}